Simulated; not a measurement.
{"material": "amorphous Sb₁₄Ga₁₀Te₅₉.₃Se₁₆.₇", "family": "chalcogenide glasses", "design": {"Ge": 0, "As": 0, "Sb": 14, "Si": 0, "Ga": 10, "chalcogens": {"Te": 78, "Se": 22}}, "nominal_atomic_percent": {"Sb": 14, "Ga": 10, "Te": 59.28, "Se": 16.72}, "method": "A learned potential (a NEP fitted to r²SCAN-D3) cooled 16 melts of about 400 atoms from 1400 K at 0.5 K/ps in LAMMPS. The melts were cooled under 0.1 GPa, which was then released. The densities and neighbours are the potential's, at 300 K, over the 16 that stayed amorphous. The mean coordination counts an atom's neighbours, which lie within 1.18 times the sum of the covalent radii. The neighbours are counted in the same way. The rest are means over small cells, which the potential quenched faster. r²SCAN-D3 in the DFT code relaxed the atoms without spin, in a cell whose volume the potential had set, and HSE06 was run on the result. A gap lies between a cell's highest filled and lowest empty levels at Γ. The gap without tail states leaves about four orbitals per hundred atoms out of each band. The formation energy is from the elements' crystals, with no correction. The quench is many orders of magnitude faster than any real melt's, and the glass has no hydrogen or pores, so a deposited film may be denser or lighter. This composition may crystallise or unmix when it is really melted. In tests r²SCAN-D3 lowered the potential's resting cells by 20 to 75 meV/atom, so the potential's structures are approximate. No glass with Sb and without Ge was compared with measurements. In such selenides this potential has given Sb four Se at 2.72 Å, where measured Ge–Ga–Sb–Se glasses have three at 2.58 Å, so this network may be its artefact.", "check_against_measurements": {"summary": "This method's density was compared with 44 bulk chalcogenide glasses. It was 5% low on average and 12% low at worst, and a change between any two was off by 4.4% (root mean square). Between like glasses of one series it did no better than keeping the volume of an atom constant. The error follows the composition, for a reason that is unchecked. Ge–As–Se glasses with at most 25% Ge and at least 60% Se were 6 to 10% too light and GeS₂ 12%, while selenides with 33 to 40% Ge were within 2%, glasses with Ga within about 3%, and tellurides 0 to 5% too light. The number density is the same quantity over the known mean mass, so it has the same errors. No deposited film was compared, and nor was any gap, formation energy or coordination number.", "properties": {"density": {"bar": "met", "least_change_taken_as_resolved": "13%"}, "number density": {"bar": "met", "least_change_taken_as_resolved": "13%"}}}, "density_g_per_cm3": {"mean": 5.608, "standard_error": 0.007}, "atoms_per_nm3": {"mean": 29.921, "standard_error": 0.036}, "mean_coordination": {"mean": 2.804, "standard_error": 0.01}, "formation_energy_ev_per_atom": {"mean": -0.088, "standard_error": 0.001}, "r2scan_gap_ev": {"mean": 0.384, "standard_error": 0.081}, "r2scan_gap_without_tail_states_ev": {"mean": 0.955, "standard_error": 0.042}, "hse06_gap_ev": {"mean": 0.587, "standard_error": 0.112}, "hse06_gap_without_tail_states_ev": {"mean": 1.256, "standard_error": 0.051}, "each_glass_density_g_per_cm3": [5.584, 5.547, 5.645, 5.579, 5.602, 5.638, 5.627, 5.619, 5.601, 5.632, 5.61, 5.647, 5.596, 5.588, 5.618, 5.588], "neighbours": {"Ga": {"Ga": {"number": 0.006, "distance_angstrom": 2.858}, "Se": {"number": 2.35, "distance_angstrom": 2.43}, "Te": {"number": 1.65, "distance_angstrom": 2.654}}, "Sb": {"Sb": {"number": 0.009, "distance_angstrom": 2.92}, "Se": {"number": 0.985, "distance_angstrom": 2.715}, "Te": {"number": 2.843, "distance_angstrom": 2.982}}, "Se": {"Ga": {"number": 1.404, "distance_angstrom": 2.43}, "Sb": {"number": 0.824, "distance_angstrom": 2.715}, "Te": {"number": 0.11, "distance_angstrom": 2.682}}, "Te": {"Ga": {"number": 0.278, "distance_angstrom": 2.654}, "Sb": {"number": 0.671, "distance_angstrom": 2.982}, "Se": {"number": 0.031, "distance_angstrom": 2.682}, "Te": {"number": 1.508, "distance_angstrom": 2.915}}}, "small_cells": {"asked": 6, "relaxed": 6, "with_hse06": 6, "whose_relaxation_ended_early": 0, "with_crystalline_order": 0}, "run_times": ["a learned potential's quench at 0.5 K/ps in LAMMPS, 4 melts to a run, 4 runs (400 to 401 atoms): 5,870 to 5,955 s each on 4 vCPUs (AMD EPYC).", "a learned potential's quench of 6 small cells in LAMMPS (83 atoms): 280 s on 4 vCPUs (AMD EPYC).", "r²SCAN-D3 relaxation, 6 runs (77 to 83 atoms): 242 to 590 s each on 16 vCPUs (AMD EPYC, Intel Xeon).", "r²SCAN-D3 single point, 6 runs (77 to 83 atoms): 12 to 34 s each on 16 vCPUs (AMD EPYC, Intel Xeon).", "HSE06 single point, 6 runs (77 to 83 atoms): 27 to 60 s each on 16 vCPUs (AMD EPYC, Intel Xeon)."]}